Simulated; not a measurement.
{"formula": "K2AgBaBr5", "space_group": "Cmc2_1", "property": "relaxed structure and formation energy", "method": {"name": "r²SCAN+rVV10", "program": "dft"}, "notes": ["The hull is built from a list of measured and predicted phases of these elements, in the same method. Most of those were relaxed by a learned potential and then loosely by DFT, which in a few left the potential's cell as it was.", "In our tests the cohesive energies of 22 transition metals missed by 0.4 eV per atom on average, and a compound carries its elements' errors in proportion.", "A label such as K1 counts that element's sites, in the structure's order.", "Our list of phases has no other structure of this formula, so none was compared.", "r²SCAN+rVV10 puts Cu's and Ag's filled d levels too high, so such a compound's gap is typically 1 to 2 eV too narrow, and can close."], "caution": "Some of these results are doubtful; see the notes after them.", "structure": {"cell": {"a": 4.609, "b": 19.232, "c": 13.56}, "sites": [["K", "4a", 0, 0.1108, 0], ["K", "4a", 0, 0.1182, 0.3745], ["Ag", "4a", 0, 0.4841, 0.2251], ["Ba", "4a", 0, 0.2016, 0.6808], ["Br", "4a", 0, 0.04, 0.6328], ["Br", "4a", 0, 0.2947, 1.0182], ["Br", "4a", 0, 0.3056, 0.3414], ["Br", "4a", 0, 0.366, 0.6834], ["Br", "4a", 0, 0.5005, 0.9167]], "relaxed_in": "r²SCAN+rVV10", "before_relaxation": {"source": "a calculated one from the Alexandria database", "space_group": "Cmc2_1", "cell": {"a": 4.684, "b": 19.789, "c": 14.339}, "sites": [["K", "4a", 0, 0.102, 0], ["K", "4a", 0, 0.115, 0.3343], ["Ag", "4a", 0, 0.4507, 0.2528], ["Ba", "4a", 0, 0.1972, 0.646], ["Br", "4a", 0, 0.0328, 0.6587], ["Br", "4a", 0, 0.2909, 0.9922], ["Br", "4a", 0, 0.3112, 0.3031], ["Br", "4a", 0, 0.3575, 0.6654], ["Br", "4a", 0, 0.4924, 0.9203]]}}, "values": {"formation_energy_eV_per_atom": -1.779, "energy_above_hull_meV_per_atom": 50, "cohesive_energy_eV_per_atom": 3.41, "band_gap_eV": 3.2, "gap_is_direct": true, "least_direct_gap_eV": 3.2, "density_g_per_cm3": 4.0, "volume_Å3_per_atom": 33.38, "magnetic_order": "none", "dimensions_of_bonding": 3, "is_polar": true, "nearest_neighbours_Å": {"Ag–Br": 2.61, "Ba–Br": 3.16, "K–Br": 3.29}, "neighbours": {"K1": "8 Br at 3.33 to 3.55 Å", "K2": "8 Br at 3.29 to 3.81 Å [1 more Br at 4.47 Å]", "Ag": "4 Br (1 at 2.61, 2 at 2.66 and 1 at 2.94 Å) [AgBr₄, with angles of 95, 119 and 120°]", "Ba": "6 Br (1 at 3.16, 3 at 3.17 and 2 at 3.19 Å) [BaBr₆ octahedron, angles 83 to 96°]", "Br1": "2 Ag at 2.66 Å (120° apart), 1 Ba at 3.17 Å and 2 K at 3.42 and 3.81 Å", "Br2 and Br3": "2 Ba at 3.17 to 3.19 Å and 3 K at 3.45 to 3.63 Å", "Br4": "1 Ag at 2.94 Å, 1 Ba at 3.16 Å and 4 K (2 at 3.42 and 2 at 3.48 Å)", "Br5": "1 Ag at 2.61 Å and 4 K (2 at 3.29 and 2 at 3.33 Å)"}, "lowest_mixture_of_other_formulas": [{"formula": "KBr", "space_group": "Fm-3m", "share_of_atoms": 0.444, "formation_energy_eV_per_atom": -1.979, "structure_is_from": "the Materials Project"}, {"formula": "BaBr2", "space_group": "Pnma", "share_of_atoms": 0.333, "formation_energy_eV_per_atom": -2.556, "structure_is_from": "the Materials Project"}, {"formula": "AgBr", "space_group": "Fm-3m", "share_of_atoms": 0.222, "formation_energy_eV_per_atom": -0.436, "structure_is_from": "the Materials Project"}], "energy_above_that_mixture_meV_per_atom": 50}, "notes_on_the_results": {"notes": ["DFT reaches this structure both by itself and after a learned potential has taken the relaxation's first steps. No distortion of lower symmetry was looked for, except any that an order of spins or orbitals brings, so the crystal may be unstable against one.", "The crystal's relaxation moved far from the starting structure.", "Through its 4 Br, Ag shares corners with 2 Ag (Ag–Br–Ag 120°) and 3 Ba. Through its 6 Br, Ba shares edges with 2 Ba, and corners with 3 Ag. That count leaves out K.", "The formation energy is relative to bcc K, fcc Ag, bcc Ba and solid Br₂.", "No moments survive from a start with parallel spins.", "The band gap is direct, at Γ."], "on_the_method": {"known_error": "On compounds with a large volume per atom in our tests, it missed measured formation enthalpies by 0.06 eV per atom and volumes by 1.7% on average. Its competing phases and elements may have used any of our builds. Put on one zero, their energies agreed within 0.13 meV per atom in nine of ten, but about one magnetic run in fifty ended in another state."}}, "run_times": {"relaxation_and_ground_state": ["The learned potential PET-MAD, first guess at the structure, which DFT may not use (18 atoms): 18 s on 4 vCPUs (AMD EPYC).", "r²SCAN+rVV10 single point, 2 runs (18 atoms, 20 k-points, spin-polarised): 49 to 52 s each on 4 vCPUs (Intel Xeon).", "r²SCAN+rVV10 single point (18 atoms, 80 k-points): 32 s on 16 vCPUs (Intel Xeon).", "r²SCAN+rVV10 relaxation, 2 runs (18 atoms): 15 s (10 k-points, 9 steps) and 27 s (20 k-points, 10 steps) on 16 vCPUs.", "r²SCAN+rVV10 single point with band energies, 3 runs (18 atoms, 20 k-points): from 20 s (bands at 14 k-points) to 48 s (bands at 54 k-points) on 16 vCPUs (Intel Xeon), summing to 95 s.", "r²SCAN+rVV10 single point with band energies, 2 runs (18 atoms, 20 k-points): 35 s (bands at 7 k-points) and 39 s (bands at 5 k-points) on 4 vCPUs (Intel Xeon).", "Together these used 58 vCPU-minutes."]}}